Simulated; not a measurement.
{"formula": "Rb2U3HfO12", "space_group": "R-3m", "property": "refractive index and optical absorption", "method": {"name": "r²SCAN with spin–orbit coupling, by independent particles, with the shift that would give HSE06's gap without the coupling, and without excitons, local fields or phonons", "program": "dft", "known_error": "In our tests it missed 15 measured gaps of compounds of Tl, Pb or Bi by 0.4 eV on average, mostly too low, and eight refractive indices were 4% too high."}, "notes": ["Each transition is smeared by 0.1 eV, which limits how well an onset is placed.", "The remaining notes are on the crystal's structure and ground state.", "Where empty 5f levels set the gap, that in r²SCAN can be far narrower than a hybrid functional's, and we haven't tested it against measurement.", "With spin–orbit coupling a gap in r²SCAN is usually too narrow, so it needn't be nearer the real one than the gap without."], "caution": "Some of these results are doubtful; see the notes after them.", "structure": {"cell": {"a": 7.905, "c": 18.475}, "sites": [["Rb", "6c", 0, 0, 0.3722], ["U", "9d", 0.5, 0, 0.5], ["Hf", "3a", 0, 0, 0], ["O", "18h", 0.1253, 0.8747, 0.9371], ["O", "18h", 0.1278, 0.8722, 0.191]], "relaxed_in": "r²SCAN", "starting_structure": "a calculated one from the Alexandria database"}, "values": {"refractive_index_at_long_wavelengths": 1.93, "electronic_permittivity": 3.74, "refractive_index_at_589_nm": 1.99, "refractive_index_at_589_nm_by_polarisation": {"across c": 2.0, "along c": 1.98}, "birefringence_at_long_wavelengths": 0.004, "birefringence_at_589_nm": 0.016, "abbe_number": 22, "onset_of_direct_absorption_at_1_per_μm_eV": 3.55, "onset_above_band_gap_eV": 0.27, "onset_of_direct_absorption_at_10_per_μm_eV": 4.33, "direct_absorption_at_589_nm_per_μm": 0, "efficiency_of_an_ideal_solar_cell_0.5_μm_thick_by_direct_absorption_percent": 1.1}, "ground_state": {"method": "r²SCAN", "program": "dft", "energy_above_hull_meV_per_atom": 40, "magnetic_order": "none"}, "notes_on_the_results": {"notes": ["Every transition is moved up by 1.65 eV, which without the coupling would make the least direct gap 3.74 eV, as in HSE06. The coupling narrows r²SCAN's least direct gap by 0.42 eV, to 1.68 eV, which the shift makes 3.32 eV. It narrows r²SCAN's band gap by 0.44 eV, and the same change turns the 3.72 eV in HSE06 into 3.28 eV.", "Some polarisation reaches 1 per μm at 3.52 eV, and at 3.73 eV all of them do, a spread of 0.21 eV. By axis, it is first reached at 3.52 eV across c and 3.73 eV along c.", "Up to 10 eV, the mean ε₂, smoothed by 0.1 eV, has peaks of 3.2 at 6.2 eV and 3.8 at 8.0 eV.", "Without the coupling, by the same functional and shift, absorption would reach 1 per μm at 4.18 eV, which is 0.46 eV above its band gap of 3.72 eV; the spread between polarisations would be 0.25 eV; the index at 589 nm would be 2.00; the Abbe number would be 22.5; a film's efficiency would be 0.0%.", "With an empty 5f shell, the real absorption can begin far under HSE06's gap. UO₃'s begins about 1 eV under it (Wei et al., Chem. Sci. 16, 6744, 2025), and uranyl salts absorb from 2.5 eV (Skrodzki et al., Sci. Rep. 8, 11629, 2018), though our HSE06 gives UO₂F₂ a gap of 5.0 eV. r²SCAN misplaces the f levels of uranium, so the transitions from or to them are unreliable."]}, "run_times": {"this_property": ["HSE06 single point with band energies (18 atoms, 3×3×3 k-mesh, bands at 5 k-points): 93 s on 16 vCPUs (Intel Xeon).", "r²SCAN+SOC single point with band energies (18 atoms, 3×3×3 k-mesh, with a search for the band edges over many further k-points): 7 s on 16 vCPUs (AMD EPYC).", "r²SCAN+SOC single point with independent-particle optics (18 atoms, 50 k-points, 3,200-point k-mesh for the optics, 214 empty bands): 45 min on 32 vCPUs (AMD EPYC).", "r²SCAN single point with independent-particle optics (18 atoms, 50 k-points, 3,200-point k-mesh for the optics, 186 bands): 91 s on 16 vCPUs (Intel Xeon).", "r²SCAN single point with independent-particle optics (18 atoms, 4×4×4 k-mesh, 186 bands, k·p interpolation between the k-points): 57 s on 4 vCPUs (AMD EPYC).", "Together these used 25 vCPU-hours."]}}